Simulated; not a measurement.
{"formula": "Y3IrAu2", "space_group": "P4/mmm", "property": "Bader charges", "method": {"name": "r²SCAN, with Bader's analysis of the density", "program": "our DFT code", "known_error": "In our tests on over 100 crystals, our DFT code's and VASP's mean charges of an element differed by 0.01 e in the median, and by about 0.3 e at most, in perchlorates, where our DFT code's match a calculation with all the electrons."}, "notes": ["A Bader charge is not an oxidation state: in a salt it's usually smaller, and in an alloy it also counts how the atoms share the space.", "Our own script averages the atoms' charges, and gives any maximum of the density on a bond between two like atoms of a non-metal or metalloid to those atoms.", "Electrons between the atoms, as in an electride, count as an atom's unless the density has a maximum there.", "The values leave out spin–orbit coupling."], "values": {"mean_charges_e": {"Y": 1.72, "Ir": -1.94, "Au": -1.61}, "mean_basin_volumes_Å3": {"Y": 14.9, "Ir": 28.4, "Au": 29.4}}, "structure": {"cell": {"a": 3.508, "c": 10.719}, "sites": [["Y", "1a", 0, 0, 0], ["Y", "2g", 0, 0, 0.3454], ["Ir", "1d", 0.5, 0.5, 0.5], ["Au", "2h", 0.5, 0.5, 0.1707]], "relaxed_in": "r²SCAN", "starting_structure": "a calculated one from the Alexandria database"}, "ground_state": {"method": "r²SCAN", "program": "our DFT code", "energy_above_hull_meV_per_atom": 27, "magnetic_order": "none"}, "run_times": {"this_property": ["Our DFT code, r²SCAN single point with Bader charges (6 atoms, 726 k-points): 13 s on 4 vCPUs (AMD EPYC)."]}}